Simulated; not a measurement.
{"material": "ErAu on 6H-SiC(0001)", "family": "contacts to silicon carbide", "design": {"semiconductor": "6H-SiC", "face": "(0001)", "contact": "ErAu"}, "name": "ErAu on 6H-SiC(0001)", "semiconductor": "6H-SiC", "semiconductor_face": "(0001)", "contact": "ErAu", "contact_structure": "relaxed from COD 1510124", "contact_space_group": "Pm-3m", "spin": "none, so any magnetic order is left out", "terminating_element": null, "segregated_element": null, "method": "Periodic cells of alternating semiconductor and contact, each with two interfaces and its own orientation of the contact, which takes the strain. The learned potential PET-MAD chose each cell's endings and arrangement. Our DFT code then relaxed all but the semiconductor's middle in r²SCAN (PAW, 480 eV). A barrier joins r²SCAN's Fermi level to the bulk's HSE06 band edges through the electrostatic potential in that middle, with spin–orbit coupling in the valence edge. It is the named face's, and the interface energy is the mean of that face's and the opposite one's. The interface energy is against the bulk semiconductor and the strained contact, whose strain energy is the learned potential's, at the chemical potentials given, which are in the middle of any range that is left free, and against the pure element for any added atoms. That with no reservoir has each cell at the potentials that favour it least, of those that the two crystals allow. A relaxation has settled once its forces are under 0.12 eV/Å and the next step promises under 0.03 eV, or once they are under 0.35 eV/Å and two steps have gained under 0.03 eV.", "check_against_measurements": {"summary": "This method failed its comparison with measurements on such contacts. Against 8 published barriers of cleanly laid or reacted contacts on bare 6H-SiC, it was 0.39 eV off (root mean square), and 0.18 eV too high on average. Seven more, on oxygen-covered 3C-SiC, were 0.71 eV too low. Over all 15, the difference between two contacts was 0.51 eV off, which is worse than the 0.41 eV of predicting none, and had the right sign in only 12 of 23 pairs that differ by 0.2 eV or more. Most compounds, and interface energies, are unchecked. The calculated gaps are 0.11 to 0.14 eV under the measured ones in Hara's thesis (Kyoto University). So these values are this method's, and aren't known to be a real contact's.", "properties": {}}, "known_limit": "Where our DFT code holds a lanthanide's 4f shell in the core, it uses pslibrary's PAW files with an added f projector. That projector was set by agreement with VASP, so a repeat in VASP isn't wholly independent.", "notes": ["with one cell, the barrier is that of the arrangement found, and another search could give a different one", "on this polar face the barrier is rough, as the potential's slope in the semiconductor's middle is followed in a straight line to the face", "the 4f electrons of Er are held in the core, as for a trivalent atom", "every interface is clean and at 0 K; the search lets the outer 3 to 4 Å of each crystal mix, which for a reactive metal can take up most or all of the contact, as that may be only 11 Å thick", "the search is short and can miss the lowest arrangement, and the barriers have no image lowering or band bending", "the k-mesh is shifted to leave out the zone's centre, so states at a band's very edge aren't sampled; a negative barrier means that the Fermi level lies in the band, and its size is rough", "VASP supplied the band edges' small steps from the k-mesh to the true extrema, and the spin–orbit shift", "the learned potential was given Y in place of Er", "the search could add or remove outer atoms, so the element that meets the contact needn't be the one that usually ends this face"], "electron_barrier_eV": 1.19, "hole_barrier_eV": 1.72, "hse06_band_gap_eV": 2.91, "interface_energy_J_per_m2": 1.38, "interface_energy_with_no_reservoir_J_per_m2": 1.94, "values_are": "means over the cells", "cells_without_a_result": 0, "barrier_standard_error_eV": 0.27, "barrier_standard_error_is": "from the 0.27 eV by which such a contact's cells usually scatter", "chemical_potentials_against_the_elements_eV": {"Si": -0.36, "C": -0.36, "Er": -0.97, "Au": -0.97}, "cells": [{"contact_face": "(100)", "contact_strains_percent": [6.6, 2.6], "area_angstrom2": 41.0, "formula": "C45Au12Er15Si45", "electron_barrier_eV": 1.19, "hole_barrier_eV": 1.72, "interface_energy_J_per_m2": 1.38, "rough_electron_barrier_at_the_opposite_face_eV": 1.27, "k_mesh": [6, 4, 1], "largest_force_eV_per_angstrom": 0.045, "relaxation_settled": true, "thickest_mixed_layer_angstrom": 0.0, "contact_atoms": 27, "contact_atoms_over_3.6_angstrom_from_the_semiconductors": 21, "structure_from_the_learned_potential": {"lattice_angstrom": [[0.0, 5.329, 0.0], [-7.692, -2.664, 0.0], [-1.413, -2.156, 39.199]], "species": ["Au", "Au", "Au", "Er", "Er", "Er", "C", "C", "C", "C", "C", "Si", "Si", "Si", "Si", "Si", "C", "C", "C", "C", "C", "Si", "Si", "Si", "Si", "Si", "C", "C", "C", "C", "C", "Si", "Si", "Si", "Si", "Si", "C", "C", "C", "C", "C", "Si", "Si", "Si", "Si", "Si", "C", "C", "C", "C", "C", "Si", "Si", "Si", "Si", "Si", "C", "C", "C", "C", "C", "Si", "Si", "Si", "Si", "Si", "C", "C", "C", "C", "C", "Si", "Si", "Si", "Si", "Si", "C", "C", "C", "C", "C", "Si", "Si", "Si", "Si", "Si", "C", "C", "C", "C", "C", "Si", "Si", "Si", "Si", "Si", "Er", "Er", "Er", "Au", "Au", "Au", "Er", "Er", "Er", "Au", "Au", "Au", "Er", "Er", "Er", "Au", "Au", "Au", "Er", "Er", "Er"], "cartesian_positions_angstrom": [[-4.076, -0.245, -14.171], [-6.715, 2.426, -14.165], [-1.546, 2.265, -14.135], [-1.554, -0.398, -12.375], [-6.524, -0.126, -12.241], [-4.267, 2.541, -12.234], [-6.124, -1.742, -10.464], [-4.646, 0.922, -10.462], [-3.042, 3.551, -10.423], [-0.038, 3.55, -10.422], [-1.539, 0.826, -10.343], [-6.188, 1.819, -9.81], [-4.585, -0.845, -9.81], [-3.045, 1.747, -9.765], [-0.034, 1.745, -9.764], [-1.539, 4.385, -9.669], [-6.159, 1.785, -7.897], [-4.612, -0.88, -7.897], [-3.085, 1.774, -7.871], [-7.686, -0.89, -7.87], [-1.54, 4.427, -7.811], [-4.622, 2.672, -7.257], [-6.149, 0.008, -7.257], [-3.087, -0.001, -7.228], [-7.684, -2.665, -7.228], [-1.54, 2.647, -7.218], [-6.153, 0.002, -5.355], [-3.082, 0.0, -5.34], [-4.618, 2.667, -5.356], [0.003, -0.0, -5.34], [-1.54, 2.657, -5.334], [0.003, 1.776, -4.718], [-4.619, -0.889, -4.722], [-6.151, 1.776, -4.722], [-1.539, 4.44, -4.719], [-3.082, 1.776, -4.718], [0.0, 1.776, -2.831], [-4.615, -0.888, -2.831], [-6.153, 1.776, -2.831], [-1.538, 4.441, -2.831], [-3.077, 1.776, -2.831], [-1.538, 0.888, -2.204], [-6.153, -1.776, -2.204], [0.0, 3.553, -2.204], [-3.077, 3.553, -2.204], [-4.615, 0.888, -2.204], [-1.538, 0.888, -0.317], [-6.153, -1.776, -0.317], [0.0, 3.553, -0.317], [-3.077, 3.553, -0.317], [-4.615, 0.888, -0.317], [-6.153, 0.0, 0.314], [-3.077, 0.0, 0.314], [-4.615, 2.664, 0.314], [0.0, 0.0, 0.314], [-1.538, 2.664, 0.314], [-6.153, 0.0, 2.206], [-3.077, 0.0, 2.206], [-4.615, 2.664, 2.206], [0.0, 0.0, 2.206], [-1.538, 2.664, 2.206], [-1.538, 0.888, 2.831], [-6.153, -1.776, 2.831], [0.0, 3.553, 2.831], [-3.077, 3.553, 2.831], [-4.615, 0.888, 2.831], [-1.535, 0.89, 4.722], [-6.156, -1.779, 4.724], [0.003, 3.548, 4.724], [-3.077, 3.56, 4.719], [-4.618, 0.892, 4.722], [0.003, 1.774, 5.359], [-4.621, -0.885, 5.342], [-6.158, 1.774, 5.357], [-1.532, 4.441, 5.344], [-3.076, 1.782, 5.336], [-3.075, 1.784, 7.216], [-4.624, -0.884, 7.229], [-1.527, 4.444, 7.233], [-6.164, 1.776, 7.26], [-7.684, -0.887, 7.266], [-3.076, 0.001, 7.819], [-4.614, 2.666, 7.848], [-1.541, 2.668, 7.86], [-6.145, 0.005, 7.901], [-0.006, 5.335, 7.904], [-3.078, -0.01, 9.683], [-4.617, 2.655, 9.734], [-1.549, 2.66, 9.758], [-6.129, 0.011, 9.838], [-0.022, 0.016, 9.842], [-3.093, 1.72, 10.364], [-4.541, -0.924, 10.394], [-1.608, 4.426, 10.402], [-6.144, 1.819, 10.445], [-7.697, -0.837, 10.457], [-0.322, 0.126, 12.812], [-5.663, 0.158, 12.826], [-2.964, 3.062, 12.942], [-2.981, 0.366, 14.625], [-5.524, 2.886, 14.658], [-0.427, 2.88, 14.673], [-5.518, 0.234, 16.359], [-2.97, 2.922, 16.396], [-0.417, 0.234, 16.354], [-5.549, 2.9, 18.089], [-2.97, 0.251, 18.124], [-0.392, 2.898, 18.089], [-5.535, 0.24, 19.876], [-2.966, 2.902, 19.859], [-0.399, 0.239, 19.872], [-5.546, 2.92, 21.657], [-2.968, 0.223, 21.626], [-0.388, 2.919, 21.658], [-5.515, 0.243, 23.397], [-2.962, 2.876, 23.32], [-0.408, 0.244, 23.392]]}, "structure_relaxed_in_r2scan": {"lattice_angstrom": [[0.0, 5.329, 0.0], [-7.692, -2.664, 0.0], [-1.436, -2.109, 38.716]], "species": ["Au", "Au", "Au", "Er", "Er", "Er", "C", "C", "C", "C", "C", "Si", "Si", "Si", "Si", "Si", "C", "C", "C", "C", "C", "Si", "Si", "Si", "Si", "Si", "C", "C", "C", "C", "C", "Si", "Si", "Si", "Si", "Si", "C", "C", "C", "C", "C", "Si", "Si", "Si", "Si", "Si", "C", "C", "C", "C", "C", "Si", "Si", "Si", "Si", "Si", "C", "C", "C", "C", "C", "Si", "Si", "Si", "Si", "Si", "C", "C", "C", "C", "C", "Si", "Si", "Si", "Si", "Si", "C", "C", "C", "C", "C", "Si", "Si", "Si", "Si", "Si", "C", "C", "C", "C", "C", "Si", "Si", "Si", "Si", "Si", "Er", "Er", "Er", "Au", "Au", "Au", "Er", "Er", "Er", "Au", "Au", "Au", "Er", "Er", "Er", "Au", "Au", "Au", "Er", "Er", "Er"], "cartesian_positions_angstrom": [[-4.063, -0.3, -14.149], [-6.713, 2.37, -14.157], [-1.528, 2.221, -14.081], [-1.541, -0.468, -12.324], [-6.468, -0.098, -12.171], [-4.315, 2.567, -12.164], [-6.117, -1.748, -10.47], [-4.654, 0.918, -10.466], [-3.04, 3.561, -10.429], [-0.04, 3.562, -10.43], [-1.541, 0.827, -10.35], [-6.188, 1.817, -9.797], [-4.583, -0.847, -9.798], [-3.037, 1.749, -9.778], [-0.043, 1.748, -9.78], [-1.54, 4.401, -9.663], [-6.16, 1.789, -7.89], [-4.611, -0.876, -7.891], [-3.085, 1.777, -7.878], [-7.686, -0.887, -7.879], [-1.54, 4.431, -7.812], [-4.619, 2.674, -7.257], [-6.151, 0.01, -7.258], [-3.086, 0.005, -7.23], [-7.685, -2.659, -7.231], [-1.539, 2.651, -7.227], [-6.153, 0.004, -5.354], [-3.08, 0.002, -5.34], [-4.616, 2.669, -5.354], [0.003, 0.003, -5.34], [-1.539, 2.657, -5.338], [0.003, 1.778, -4.718], [-4.618, -0.886, -4.721], [-6.151, 1.778, -4.721], [-1.539, 4.441, -4.72], [-3.081, 1.778, -4.718], [0.0, 1.776, -2.831], [-4.615, -0.888, -2.831], [-6.153, 1.776, -2.831], [-1.538, 4.441, -2.831], [-3.077, 1.776, -2.831], [-1.538, 0.888, -2.204], [-6.153, -1.776, -2.204], [0.0, 3.553, -2.204], [-3.077, 3.553, -2.204], [-4.615, 0.888, -2.204], [-1.538, 0.888, -0.317], [-6.153, -1.776, -0.317], [0.0, 3.553, -0.317], [-3.077, 3.553, -0.317], [-4.615, 0.888, -0.317], [-6.153, 0.0, 0.314], [-3.077, 0.0, 0.314], [-4.615, 2.664, 0.314], [0.0, 0.0, 0.314], [-1.538, 2.664, 0.314], [-6.153, 0.0, 2.206], [-3.077, 0.0, 2.206], [-4.615, 2.664, 2.206], [0.0, 0.0, 2.206], [-1.538, 2.664, 2.206], [-1.538, 0.888, 2.831], [-6.153, -1.776, 2.831], [0.0, 3.553, 2.831], [-3.077, 3.553, 2.831], [-4.615, 0.888, 2.831], [-1.532, 0.887, 4.724], [-6.152, -1.781, 4.725], [0.005, 3.548, 4.725], [-3.074, 3.553, 4.721], [-4.614, 0.888, 4.724], [0.007, 1.773, 5.362], [-4.615, -0.89, 5.35], [-6.153, 1.772, 5.361], [-1.53, 4.438, 5.351], [-3.072, 1.777, 5.348], [-3.068, 1.774, 7.233], [-4.613, -0.894, 7.241], [-1.525, 4.434, 7.242], [-6.154, 1.77, 7.267], [-7.676, -0.894, 7.269], [-3.068, -0.009, 7.85], [-4.605, 2.657, 7.873], [-1.532, 2.657, 7.878], [-6.134, -0.003, 7.907], [-0.002, 5.326, 7.907], [-3.064, -0.032, 9.718], [-4.603, 2.639, 9.766], [-1.531, 2.64, 9.777], [-6.115, 0.002, 9.839], [-0.014, 0.003, 9.839], [-3.072, 1.695, 10.411], [-4.542, -0.936, 10.434], [-1.584, 4.401, 10.438], [-6.149, 1.81, 10.457], [-7.671, -0.853, 10.457], [-0.321, 0.154, 12.785], [-5.729, 0.171, 12.784], [-3.025, 3.153, 12.874], [-3.016, 0.42, 14.595], [-5.546, 2.937, 14.637], [-0.472, 2.875, 14.616], [-5.56, 0.265, 16.244], [-3.004, 2.957, 16.272], [-0.45, 0.254, 16.245], [-5.579, 2.924, 17.982], [-2.987, 0.264, 17.992], [-0.413, 2.904, 17.982], [-5.55, 0.257, 19.66], [-2.987, 2.915, 19.643], [-0.423, 0.252, 19.66], [-5.568, 2.926, 21.342], [-2.988, 0.217, 21.34], [-0.389, 2.942, 21.344], [-5.526, 0.247, 23.07], [-2.978, 2.876, 22.99], [-0.422, 0.255, 23.067]]}}], "notes_on_the_results": {"notes": ["the search could add or remove atoms at the chemical potentials given, as if from a reservoir, and the interface energy includes what that gained; had the two crystals been their only source, with pure elements left over, the same cells would give 1.94 J/m², or less if those elements reacted in turn"]}, "run_times": ["structure search with the learned potential PET-MAD, 3 runs (64 to 164 atoms): 385 to 933 s each on 16 vCPUs (AMD EPYC).", "r²SCAN relaxation in our DFT code (117 atoms): 161 s on 16 vCPUs (Intel Xeon).", "r²SCAN single point in our DFT code (117 atoms): 435 s on 16 vCPUs (Intel Xeon)."]}